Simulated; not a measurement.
{"formula": "Pt2Au7", "space_group": "P-62m", "property": "electric field gradients and quadrupole couplings", "method": {"name": "r²SCAN", "program": "dft", "known_error": "In our tests on 74 crystals, 83 quadrupole couplings of various elements lay typically 10% from the measured ones, and within 25% four times in five, though small ones can be far off."}, "notes": ["Spin–orbit coupling is left out, which can move the gradients at and beside Pt and Au. In our tests it moved some heavy elements' by next to nothing, and Bi's in Bi₂Se₃ by over half."], "caution": "Some of these results are doubtful; see the notes after them.", "structure": {"cell": {"a": 7.965, "c": 2.812}, "sites": [["Pt", "2c", "1/3", "2/3", 0], ["Au", "1b", 0, 0, 0.5], ["Au", "3f", 0.3113, 0, 0], ["Au", "3g", 0.6388, 0, 0.5]], "relaxed_in": "r²SCAN", "starting_structure": "a calculated one from the Alexandria database"}, "values": {"sites": null}, "ground_state": {"method": "r²SCAN", "program": "dft", "energy_above_hull_meV_per_atom": 68, "magnetic_order": "none"}, "notes_on_the_results": {"notes": ["The gradients are for atoms at rest. Vzz is the tensor's principal value of largest size, in 10²¹ V/m², and η its asymmetry. C_Q is the size of eQVzz/h, for ¹⁹⁷Au, which has spin 3/2 and Q = +547 mb (Stone, IAEA, INDC(NDS)-0833, 2021). A site's number counts its element's sites in the structure's order. None is given as a value, since a gradient at Au didn't settle.", "The gradient at Au1 didn't settle, since its Vzz of about −0.95 changes by 0.59 on a coarser mesh of k-points.", "At Au2, Vzz = +3.20 along c (towards a neighbouring Au) and η = 0.73, so ¹⁹⁷Au has C_Q = 42.3 MHz and its NQR line at 22.9 MHz. A coarser mesh of k-points changes it by 6%.", "At Au3, Vzz = +6.03 at right angles to c (towards a neighbouring Au) and η = 0.43, so ¹⁹⁷Au has C_Q = 79.7 MHz and its NQR line at 41.0 MHz.", "By Löwdin's projections, Au2's d orbitals hold 9.75 electrons, and dxy + dx²−y² − (dxz + dyz)/2 − dz² is −0.01, with z along the axis of Vzz; Au3's d orbitals hold 9.75 electrons, and dxy + dx²−y² − (dxz + dyz)/2 − dz² is −0.02, with z along the axis of Vzz. These counts move charge from anions to cations, so they compare only between sites with like neighbours, and to about 0.03 electron. A positive imbalance makes Vzz more positive, but uneven p orbitals, which aren't counted, often outweigh it.", "Vzz at other sites: Pt +1.24. Vzz at Pt is unsure, since it changes much with the k-points.", "At another element's site that isn't called unsure, a coarser mesh of k-points may change the gradient by up to a quarter, or by 0.04 × 10²¹ V/m² where it is small."]}, "run_times": {"this_property": ["r²SCAN single point with electric field gradients (9 atoms, 3,509 k-points, 800 eV cutoff): 70 s on 16 vCPUs (Intel Xeon).", "r²SCAN single point with electric field gradients (9 atoms, 1,472 k-points, 800 eV cutoff): 69 s on 4 vCPUs (AMD EPYC).", "r²SCAN single point (9 atoms, 833 k-points): 28 s on 4 vCPUs (AMD EPYC).", "Together these used 25 vCPU-minutes."]}}